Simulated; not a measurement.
{"formula": "KBeInCl4", "space_group": "P2_1/m", "property": "band gap", "method": {"name": "HSE06, without phonons or spin–orbit coupling, but for the values that name the coupling", "program": "dft"}, "notes": ["HSE06's band edges were sought on its k-mesh, at points where the ground state's bands lie at or near their edges, and where its own levels pointed to a narrower gap. So a place that symmetry doesn't fix is usually taken from those bands, and is only rough.", "Coordinates of k are in the reciprocal axes of the conventional cell."], "structure": {"cell": {"a": 6.345, "b": 6.669, "c": 8.917, "beta": 109.44}, "sites": [["K", "2e", 0.2049, 0.25, 0.0261], ["Be", "2e", 0.8241, 0.25, 0.2251], ["In", "2e", 0.315, 0.25, 0.5831], ["Cl", "2e", 0.5978, 0.25, 0.3383], ["Cl", "2e", 0.677, 0.25, 0.9839], ["Cl", "4f", -0.0257, 0.5064, 0.712]], "relaxed_in": "r²SCAN+rVV10", "starting_structure": "a calculated one from the Alexandria database"}, "values": {"band_gap_eV": 4.8, "gap_type": "indirect", "valence_top_at": "zone-boundary point k = (0, 0.5, 0.5)", "conduction_bottom_at": "zone-boundary point k = (0, 0, 0.5)", "least_direct_gap_eV": 4.9, "least_direct_gap_at": "near k = (0, 0.42, 0.5)", "band_gap_with_spin_orbit_eV": 4.74}, "ground_state": {"method": "r²SCAN+rVV10", "program": "dft", "energy_above_hull_meV_per_atom": 0, "band_gap_eV": 4.25, "magnetic_order": "none"}, "notes_on_the_results": {"notes": ["The gap with spin–orbit coupling is HSE06's, less the 0.06 eV that the coupling takes from the gap in r²SCAN on this structure."], "on_the_method": {"known_error": "In our tests on ten ionic halides to which it gave 4 to 6 eV, HSE06 was 1.1 to 2.6 eV narrower than the measured band gap."}}, "run_times": {"this_property": ["HSE06 single point with band energies (14 atoms, 18 k-points, bands at 8 k-points): 9 s on 16 vCPUs (AMD EPYC).", "r²SCAN single point (14 atoms, 24 k-points): 10 s on 4 vCPUs (Intel Xeon).", "r²SCAN single point (14 atoms, 120 k-points): 11 s on 16 vCPUs (Intel Xeon).", "r²SCAN single point with band energies, 2 runs (14 atoms, 24 k-points): 8 s (bands at 87 k-points) and 11 s (bands at 50 k-points) on 16 vCPUs.", "r²SCAN single point with band energies (14 atoms, 24 k-points, bands at 23 k-points): 16 s on 4 vCPUs (Intel Xeon).", "r²SCAN+SOC single point with band energies (14 atoms, 24 k-points, with a search for the band edges over many further k-points): 12 s on 16 vCPUs (Intel Xeon).", "Together these used 15 vCPU-minutes.", "Of these, the runs added for a study of the band edges with spin–orbit coupling (methods run: r²SCAN, r²SCAN+SOC) used 13 vCPU-minutes.", "A calculation may also rest on runs that weren't added for it."]}}